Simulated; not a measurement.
{"formula": "Ca5Ga6O14", "space_group": "Cmc2_1", "property": "point defect", "of": {"defect": "interstitial O"}, "method": {"name": "HSE06 supercell at one k-point, with the atoms held where r²SCAN left them after a search in PBEsol, and corrected for its size", "program": "VASP 6.6.1, with our DFT code for the band gap and the permittivities, and pydefect 0.10.1 for the correction", "known_error": "This sort of defect wasn't checked systematically, but donors' levels deeper than 0.1 eV were 0.3 eV from measured ones on average, and anion vacancies' 0.5 eV."}, "notes": ["Charges from +2 to −2 were calculated, in a supercell of 100 atoms whose images lie 11.3 Å apart. There, at one mean-value k-point, away from Γ, VASP relaxed 17 defect structures with PBEsol, and then, with r²SCAN, the best at each charge that the defect held. A relaxation stops, often at its first step in the second functional, once it is predicted to gain under 4 meV more in the first or 8 meV in the second, and that gain is counted. One that runs out of steps may have up to 50 meV left. The size correction (after Kumagai and Oba) uses a static permittivity of 7.8 to 11.8 by axis.", "Each charge's spin was chosen in PBEsol, at a k-point that splits degenerate levels, so a higher one may be the true one. Only its likeliest places were calculated, so a lower one may have been missed. Only the nearest neighbours are listed, so longer bonds may be left out.", "The remaining notes are on the crystal's structure and ground state.", "The gap in r²SCAN is typically 20 to 30% too narrow, by our tests."], "caution": "Some of these results are doubtful; see the notes after them.", "values": {"host_band_gap_eV": 4.91, "stable_charges": [2, 1, 0, -2], "transition_levels": [{"charges": "+2/+1", "above_valence_band_eV": 0.62, "below_conduction_band_eV": 4.29}, {"charges": "+1/0", "above_valence_band_eV": 1.5, "below_conduction_band_eV": 3.41}, {"charges": "0/-2", "above_valence_band_eV": 2.68, "below_conduction_band_eV": 2.23}]}, "structure": {"cell": {"a": 11.49, "b": 11.269, "c": 10.473}, "sites": [["Ca", "4a", 0, 0.0268, 0], ["Ca", "8b", 0.1427, 0.316, 0.0452], ["Ca", "8b", 0.1586, 0.3999, 0.4974], ["Ga", "4a", 0, 0.1997, 0.3049], ["Ga", "4a", 0, 0.4997, 0.2799], ["Ga", "8b", 0.1437, 0.1453, 0.7371], ["Ga", "8b", 0.244, 0.097, 0.2687], ["O", "4a", 0, 0.1129, 0.6723], ["O", "4a", 0, 0.2005, 0.1314], ["O", "4a", 0, 0.3534, 0.3672], ["O", "4a", 0, 0.4884, 0.1082], ["O", "8b", 0.1253, 0.1245, 0.3794], ["O", "8b", 0.1263, 0.4342, 0.8665], ["O", "8b", 0.1608, 0.1494, 0.9096], ["O", "8b", 0.2138, 0.2781, 0.6626], ["O", "8b", 0.2346, 0.028, 0.654]], "relaxed_in": "r²SCAN", "starting_structure": "a calculated one from the Materials Project"}, "ground_state": {"method": "r²SCAN", "program": "our DFT code", "energy_above_hull_meV_per_atom": 2, "magnetic_order": "none"}, "notes_on_the_results": {"notes": ["VASP then ran HSE06 on five of the defect's structures and on the perfect cell, with the atoms held. Those are the states that were stable in r²SCAN or might become so, and the hybrid hasn't tested any other charge. The valence-band top is the perfect cell's highest level, moved by r²SCAN's step from its k-point to the true top, and the gap of 4.9 eV is HSE06's by our DFT code.", "As the Fermi level rises through the gap, the defect's charge goes from +2 to +1, then 0, then −2. (+2/+1) lies 0.62 eV above the valence-band top and 4.29 eV below the conduction-band bottom. (+1/0) lies 1.50 eV above the valence-band top and 3.41 eV below the conduction-band bottom. (0/−2) lies 2.68 eV above the valence-band top and 2.23 eV below the conduction-band bottom. It takes more than one electron at once (negative U), and there the charge −1 lies 0.18 eV higher.", "Counting from the valence-band top, the study from r²SCAN's energies, in the same gap, has (+2/+1) at 0.57 eV; (+1/0) at 1.36 eV; (0/−1) at 2.44 eV; (−1/−2) at 2.45 eV.", "At a charge of −2, it has 3 Ga at 2.03 Å, and one O atom has moved 0.8 Å away from it. At a charge of 0, it has 1 O at 1.53 Å. At a charge of +1, with one unpaired electron and 94% of the atoms' spin on two O, it has 1 O at 1.34 Å. At a charge of +2, it has 2 O at 1.48 Å, and 2 O atoms have moved 0.7 Å towards it.", "At a charge of +2, HSE06 leaves a force of 1.3 eV/Å, net of any in the perfect cell, on an atom, so that state might gain up to some tenths of an eV by relaxing.", "In the study in r²SCAN, the last hole at a charge of +2 is bound hardly more deeply, if at all, than one that traps itself in the perfect crystal, which gains 1.09 eV with its self-interaction avoided. So it may belong or pass to the host, and that charge may not be stable. HSE06 often makes so wide a gap too narrow, by a few tenths of an eV or, in the widest, by over 2 eV, so levels may lie further from one edge or both than is given, and one just inside the true gap may be missed."]}, "run_times": {"this_property": ["Our DFT code, r²SCAN single point (50 atoms, 16 k-points): 30 s on 4 vCPUs (AMD EPYC).", "Our DFT code, HSE06 single point with band energies (50 atoms, 8 k-points, bands at 1 k-point): 5.7 min on 16 vCPUs (AMD EPYC).", "Our DFT code, r²SCAN single point with band energies (50 atoms, 32 k-points, bands at 4 k-points): 14 s on 16 vCPUs (AMD EPYC).", "Our DFT code, r²SCAN DFPT Γ-point phonons, permittivity and Born charges with their ground state (50 atoms, 16 k-points, further k-points of its own for the field's response): 5.0 min on 16 vCPUs (AMD EPYC).", "pydefect, finite-size charge corrections, 20 runs: 2 to 3 s each on 4 vCPUs, summing to 43 s.", "Its runs, timed or not, include those on the perfect crystal, and the semilocal search for the defect's structures."]}}